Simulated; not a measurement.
{"formula": "GaN", "space_group": "P6_3mc", "property": "relaxed structure and ground state", "method": {"name": "optB88-vdW", "program": "VASP 6.6.1", "in_general": "The crystal is relaxed with density functional theory in VASP, a plane-wave PAW code, using optB88-vdW, a nonlocal van der Waals functional, with spin. DFT starts from a learned potential's guess (PET-MAD or PET-OMat) where that lies near the starting structure, and from the starting structure too where the guess goes far. A few collinear magnetic orders are tried wherever a moment survives, and the relaxation keeps the starting symmetry unless such an order lowers it. All this is at 0 K, for perfectly ordered crystals, without zero-point energy, spin–orbit coupling or a Hubbard U. VASP gives the energies, forces and stresses, and our own optimiser moves the atoms and the cell, with the stress corrected for the finite cutoff."}, "values": {"volume_Å3_per_atom": 11.72, "density_g_per_cm3": 5.93, "formation_energy_eV_per_atom": -0.578, "band_gap_eV": 1.75, "least_direct_gap_eV": 1.75, "magnetic_order": "none"}, "structure": {"cell": {"a": 3.214, "c": 5.242}, "sites": [["Ga", "2b", "1/3", "2/3", 0], ["N", "2b", "1/3", "2/3", 0.3763]], "relaxed_in": "optB88-vdW", "starting_structure": "a calculated one from the Materials Project", "before_relaxation": {"space_group": "P6_3mc", "cell": {"a": 3.189, "c": 5.192}, "sites": [["Ga", "2b", "1/3", "2/3", 0], ["N", "2b", "1/3", "2/3", 0.3768]]}}, "notes_on_the_results": {"notes": ["Relaxed GaN: space group P6_3mc, 4 atoms in the primitive cell, 11.72 Å³ per atom, 5.93 g/cm³", "Neighbours: Ga has 4 N at 1.97 Å [GaN₄ tetrahedron]. N has 4 Ga at 1.97 Å. The shortest Ga–Ga distance is 3.21 Å.", "Formation energy: −0.578 eV per atom, from α-Ga (space group Cmce) and N₂ molecules.", "Magnetism: no moments survive from a start with parallel spins.", "Band gap (optB88-vdW): 1.75 eV, direct, at Γ."]}, "run_times": {"this_calculation": ["VASP, optB88-vdW single point, 2 runs (4 atoms): 26 s (486 k-points) and 41 s (144 k-points, spin-polarised, light settings) on 16 vCPUs (Intel Xeon).", "The learned potential PET-OMat, finite-difference Hessian to precondition DFT's relaxation (4 atoms): 7 s on 4 vCPUs (Intel Xeon).", "VASP, optB88-vdW relaxation (4 atoms, 144 k-points, 3 steps): 33 s on 16 vCPUs (Intel Xeon).", "VASP, optB88-vdW single point with band energies (4 atoms, 245 k-points, bands at 128 k-points): 70 s on 16 vCPUs (Intel Xeon).", "Together these used 46 vCPU-minutes."]}}